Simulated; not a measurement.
{"formula": "TlBr", "space_group": "Pm-3m", "property": "sound speeds, the Debye temperature, and rough estimates of the thermal conductivity", "method": {"name": "Christoffel's equation for sound, starting from the crystal as relaxed in optB88-vdW", "program": "VASP 6.6.1", "run_in": "optB88-vdW", "by_quantity": ["Debye temperature, longitudinal speed of sound, transverse speed of sound: optB88-vdW, from the elastic constants"], "in_general": "The elastic constants, from strained cells in the ground state's own method, give the speeds and the Debye temperature. Cahill's model gives the conductivity of a glass, and Slack's formula a rough one for the crystal, with no scattering calculated and the anharmonicity guessed from Poisson's ratio. In our test on 51 measured crystals, with r²SCAN's elastic constants, Slack's was typically off by a factor of 2.6, either way. The ground state's own program gives the stresses. Our own scripts fit the elastic constants to them, and apply the published formulas."}, "structure": {"cell": {"a": 3.994}, "sites": [["Tl", "1a", 0, 0, 0], ["Br", "1b", 0.5, 0.5, 0.5]], "relaxed_in": "optB88-vdW", "starting_structure": "a measured one from the Crystallography Open Database"}, "values": {"longitudinal_sound_speed_of_a_polycrystal_in_km/s": 2.29, "shear_sound_speed_of_a_polycrystal_in_km/s": 1.19, "Debye_mean_of_the_sound_speeds_in_km/s": 1.33, "highest_sound_speed_in_any_direction_in_km/s": 2.38, "lowest_sound_speed_in_any_direction_in_km/s": 1.12, "acoustic_impedance_of_a_polycrystal_in_MRayl": 17.0, "Debye_temperature_from_the_elastic_constants_in_K": 125, "least_lattice_thermal_conductivity_at_300_K_by_Cahill's_model_in_W/(m_K)": 0.26, "lattice_thermal_conductivity_at_300_K_by_Slack's_formula_in_W/(m_K)": 1.6}, "notes_on_the_results": {"notes": ["Sound, from the elastic constants by VASP's optB88-vdW: in a polycrystal 2.29 km/s lengthwise and 1.19 in shear, from a bulk modulus of 24.9 GPa, a shear modulus of 10.5 GPa and a density of 7.41 g/cm³. Its acoustic impedance is 17.0 MRayl.", "The three waves' speeds in km/s are 2.38, 1.12 and 1.12 along a. Over all directions they range from 1.12 to 2.38.", "Debye temperature: 125 K, from a mean speed of 1.33 km/s, which is over the single crystal's directions and weights the slowest waves most.", "Cahill's model gives 0.26 W/(m K) at 300 K for the conductivity that its lattice would have as a glass, which is roughly the least that it could have.", "Slack's formula gives 1.6 W/(m K) at 300 K, for 2 atoms in the primitive cell and a Grüneisen parameter of 1.87, which is only guessed from Poisson's ratio, 0.31. No scattering of phonons was calculated."]}, "run_times": {"this_calculation": ["The learned potential PET-OMat, finite-difference Hessian to precondition DFT's relaxation, 2 runs (2 atoms): 1 s each on 4 vCPUs (AMD EPYC).", "VASP, optB88-vdW relaxation in a fixed cell for the elastic constants, 2 runs (2 atoms, 250 k-points, 1 step): 15 to 19 s each on 16 vCPUs (AMD EPYC).", "Together these used 9.2 vCPU-minutes."]}}